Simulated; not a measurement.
{"formula": "La3Ru2Sn2", "space_group": "Immm", "property": "orbital make-up of the electronic states", "method": {"name": "r²SCAN, with Löwdin's projections of the states", "program": "our DFT code", "known_error": "In our tests on 61 crystals, our DFT code and VASP agreed within 0.05 eV on a centre and 1 point on a share nine times in ten, but another choice of orbitals often changes a share by 10 to 60% of itself, and typically moves a centre by 0.1 eV, or by 0.3 for an early metal's d and 0.7 for a metal's p."}, "notes": ["Our DFT code projects the states on free atoms' orbitals, made orthogonal by Löwdin's method, and our own script averages over energy, so counts and shares are approximate.", "A shell's centre is the mean energy of the middle 80% of its filled states, over all its element's atoms, and its marks are the means around their 10% and 90% points. Its count includes its share of the bonds, so a formally empty shell has one too.", "Energies are from the Fermi level, and states are counted down to −12 eV, or −17 for La 5d, Sn 5s and Sn 5p. A shell may have gaps between its marks, so its centre is a mean and needn't be a level. Weight in a distant band can pull a mark far out, and the centre too.", "Densities of states are of both spins, and are converged to about 5%, except beside narrow peaks and in dips. Those at the Fermi level are averaged over about 0.1 eV, so beside a steep edge they take in its tail.", "The rest of the states lies in shells that aren't named, such as most elements' outer s, or in no orbital, as between the atoms. Most metals' empty p shells aren't projected on, so their neighbours' counts and shares take in part of that weight.", "The d shell of La is wide enough to take in part of the neighbours' states, so its weight in the filled states and at the Fermi level can be too high.", "The f shell of La is empty in the free atom, so its count is mixed in from other states, and its weight in the filled states and at the Fermi level depends much on the projection.", "These states are calculated without spin–orbit coupling, which would split Sn 5p."], "structure": {"cell": {"a": 4.512, "b": 4.715, "c": 18.314}, "sites": [["La", "2a", 0, 0, 0], ["La", "4j", 0.5, 0, 0.3278], ["Ru", "4i", 0, 0, 0.437], ["Sn", "4j", 0.5, 0, 0.1378]], "relaxed_in": "r²SCAN", "starting_structure": "a calculated one from the Alexandria database"}, "values": {"filled_shells": {"La 5d": {"electrons_per_atom": 2.0, "centre_eV": -1.9, "lower_mark_eV": -5.3, "upper_mark_eV": -0.4}, "La 4f": {"electrons_per_atom": 0.2, "centre_eV": -1.35, "lower_mark_eV": -3.5, "upper_mark_eV": -0.2}, "Ru 4d": {"electrons_per_atom": 7.3, "centre_eV": -2.26, "lower_mark_eV": -3.7, "upper_mark_eV": -0.7}, "Sn 5s": {"electrons_per_atom": 1.3, "centre_eV": -7.52, "lower_mark_eV": -7.9, "upper_mark_eV": -5.7}, "Sn 5p": {"electrons_per_atom": 2.8, "centre_eV": -2.12, "lower_mark_eV": -3.5, "upper_mark_eV": -0.6}}, "states_at_the_fermi_level_per_eV_per_atom": 0.69, "mean_states_per_eV_per_atom_in_ranges_from_the_fermi_level": {"−1.5 to 0 eV": 0.91, "−0.3 to 0 eV": 0.69, "0 to 0.3 eV": 0.82, "0 to 1.5 eV": 0.94}, "shares_at_the_fermi_level_percent": {"La 5d": 33, "Ru 4d": 32, "Sn 5p": 19, "La 4f": 6, "the rest": 9}, "states_at_the_fermi_level_per_eV_per_atom_of_its_element": {"La 5d": 0.54, "La 4f": 0.1, "Ru 4d": 0.78, "Sn 5s": 0.012, "Sn 5p": 0.46}}, "ground_state": {"method": "r²SCAN", "program": "our DFT code", "energy_above_hull_meV_per_atom": 91, "magnetic_order": "none"}, "notes_on_the_results": {"notes": ["Within 1.5 eV of the Fermi level the density of states, per eV and atom and averaged over about 0.1 eV, is highest (1.28) at −0.90 eV. Within 1.5 eV of the Fermi level it is lowest (0.66) at −0.25 eV."]}, "run_times": {"this_property": ["Our DFT code, r²SCAN single point with density of states (7 atoms, 8×8×8 k-mesh, 15×15×15 k-mesh for the density of states): 37 s on 16 vCPUs (AMD EPYC)."]}}